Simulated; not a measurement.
{"formula": "C11H12N2O2", "space_group": "P-1", "property": "effective masses", "method": {"name": "r²SCAN+rVV10 without spin–orbit coupling or phonons, as the bare bands' conductivity masses, averaged over each edge's carriers at 300 K", "program": "The DFT code and BoltzTraP2 26.3.1"}, "notes": ["A carrier's mass is the harmonic mean over directions.", "The distance to the next band is the least at one k-point, among the states within 0.1 eV of the edge.", "A density-of-states mass gives the effective density of states at 300 K, and can lie under the conductivity mass where a band isn't parabolic.", "Values are capped at 50 mₑ. A heavier mass is only rough, and the interpolation's noise can make it far too light.", "Coordinates of k are in the reciprocal axes of the conventional cell.", "The remaining notes are on the crystal's structure and ground state.", "In a crystal of molecules, the gap in r²SCAN+rVV10 was typically 35 to 45% narrower than by G₀W₀ in our tests."], "structure": {"cell": {"a": 7.201, "b": 8.848, "c": 8.883, "alpha": 118.81, "beta": 99.17, "gamma": 93}, "sites": [["C", "2i", 0.1706, 0.3733, 0.3779], ["C", "2i", 0.2229, 0.5278, 0.9339], ["C", "2i", 0.2405, 0.5439, 0.4225], ["C", "2i", 0.2339, 0.7225, 0.0266], ["C", "2i", 0.2337, 0.8106, 0.9322], ["C", "2i", 0.2404, 0.0776, 0.9028], ["C", "2i", 0.2463, 0.8191, 0.2072], ["C", "2i", 0.2488, 0.9912, 0.0128], ["C", "2i", 0.2621, 0.0007, 0.2961], ["C", "2i", 0.2657, 0.0826, 0.1956], ["C", "2i", 0.2735, 0.0972, 0.4908], ["H", "2i", 0.0486, 0.3251, 0.4074], ["H", "2i", 0.1061, 0.4644, 0.8183], ["H", "2i", 0.1355, 0.1342, 0.5213], ["H", "2i", 0.1461, 0.1767, 0.9409], ["H", "2i", 0.1871, 0.9799, 0.7652], ["H", "2i", 0.2032, 0.476, 0.0205], ["H", "2i", 0.2254, 0.7382, 0.7917], ["H", "2i", 0.2443, 0.7542, 0.2839], ["H", "2i", 0.3136, 0.0134, 0.545], ["H", "2i", 0.3537, 0.4892, 0.8869], ["H", "2i", 0.3806, 0.141, 0.9149], ["H", "2i", 0.3764, 0.2165, 0.5581], ["O", "2i", 0.195, 0.6887, 0.5009], ["O", "2i", 0.4022, 0.5224, 0.3453], ["N", "2i", 0.2859, 0.2699, 0.2817], ["N", "2i", 0.4262, 0.3516, 0.2597]], "relaxed_in": "r²SCAN+rVV10", "starting_structure": "a measured one from the Crystallography Open Database"}, "values": {"electron_mass_mₑ": "over 50", "electron_masses_by_direction_mₑ": {"at 11° from [011]": 29, "at 3° from a": "over 50", "at 6° from [01−1]": "over 50"}, "electron_density_of_states_mass_mₑ": 22, "effective_density_of_conduction_states_at_300_K_per_cm3": 2.6e+21, "conduction_bottom_at": "near k = (0.14, −0.55, 0.25)", "distance_to_the_next_conduction_band_eV": 0.0, "hole_mass_mₑ": 32, "hole_masses_by_direction_mₑ": {"at 14° from [111]": 20, "at 11° from b": 40, "at 18° from [1−1−1]": "over 50"}, "hole_density_of_states_mass_mₑ": 19, "effective_density_of_valence_states_at_300_K_per_cm3": 2e+21, "valence_top_at": "near k = (−0.22, 0.37, 0.03)", "distance_to_the_next_valence_band_eV": 0.0}, "ground_state": {"method": "r²SCAN+rVV10", "program": "dft", "energy_above_hull_meV_per_atom": 264, "magnetic_order": "none"}, "notes_on_the_results": {"notes": ["The conduction band comes within 0.02 eV of its bottom at a point near k = (−0.22, 0.37, 0.03) too.", "Electrons, whose edge lies at a point near k = (0.14, −0.55, 0.25): 29.1 mₑ at 11° from [011], 55 at 3° from a and 350 at 6° from [01−1], with a harmonic mean of 54. Their band comes within 0.02 eV of that edge at a point near k = (−0.22, 0.37, 0.03), where the gap counts as direct. Their density-of-states mass, with all bands and valleys, is 22.3 mₑ. At the edge's own wavevector, the next band lies 0.09 eV higher. Among the states within 0.1 eV of the edge, that vertical distance falls to zero.", "Holes, whose edge lies at a point near k = (−0.22, 0.37, 0.03): 19.6 mₑ at 14° from [111], 40.5 at 11° from b and 56 at 18° from [1−1−1], with a harmonic mean of 32.0. Their density-of-states mass, with all bands and valleys, is 18.7 mₑ. At the edge's own wavevector, the next band lies 0.08 eV lower. Among the states within 0.1 eV of the edge, that vertical distance falls to zero.", "The remaining notes are on the crystal's structure and ground state.", "Its volume ends 6% smaller than in the measured structure from which it began. The calculation leaves out thermal and zero-point expansion."], "on_the_method": {"known_error": "We have no test on crystals of molecules or on bands as narrow as its electrons' and holes', whose masses depend strongly on the functional, and whose real carriers often hop as small polarons."}}, "run_times": {"this_property": ["r²SCAN+rVV10 single point with band energies, 5 runs (54 atoms, 24 k-points): from 10 s (bands at 2 k-points) to 43 s (bands at 320 k-points) on 16 vCPUs, summing to 2.0 min.", "BoltzTraP2, band interpolation and Boltzmann transport (54 atoms, 7 bands, 215 irreducible k-points): 5 s on 4 vCPUs (AMD EPYC).", "Together these used 32 vCPU-minutes."]}}